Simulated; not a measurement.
{"formula": "WMo3Se2S6", "space_group": "P-6m2", "property": "band gap", "method": {"name": "HSE06, without phonons or spin–orbit coupling, but for the values that name the coupling", "program": "dft", "known_error": "In our tests on 150 semiconductors to which it gave 1 to 4 eV, HSE06 missed the measured gap by 0.3 eV on average, and was up to about 1 eV too narrow in ionic ones."}, "notes": ["The change that spin–orbit coupling makes to the gap is from HSE06 made self-consistent with it.", "In our tests on 16 gaps under 4 eV, HSE06 with the coupling was 0.2 eV narrower than measured on average, and it can be 1 eV narrower in an ionic crystal."], "caution": "The crystal's structure or ground state is in some doubt; see the notes after the results.", "values": {"band_gap_eV": 1.06, "gap_type": "direct", "valence_top_at": "K", "conduction_bottom_at": "K", "least_direct_gap_eV": 1.06, "band_gap_with_spin_orbit_eV": 0.77, "least_direct_gap_with_spin_orbit_eV": 0.77}, "structure": {"cell": {"a": 3.205, "c": 25.216}, "sites": [["W", "1a", 0, 0, 0], ["Mo", "1b", 0, 0, 0.5], ["Mo", "2h", "1/3", "2/3", 0.2545], ["Se", "2h", "1/3", "2/3", 0.0674], ["S", "2g", 0, 0, 0.1932], ["S", "2g", 0, 0, 0.3158], ["S", "2h", "1/3", "2/3", 0.4387]], "relaxed_in": "r²SCAN+rVV10", "starting_structure": "a calculated one from the Alexandria database"}, "ground_state": {"method": "r²SCAN+rVV10", "program": "dft", "energy_above_hull_meV_per_atom": 26, "band_gap_eV": 0.8, "band_gap_with_spin_orbit_eV": 0.58, "magnetic_order": "none"}, "notes_on_the_results": {"notes": ["The remaining notes are on the crystal's structure and ground state.", "The crystal's relaxation began in space group P3m1 with 12 atoms in the primitive cell, and ended within 0.03 Å of the higher symmetry of space group P-6m2.", "Another structure of this formula, one from the Materials Project in space group P3m1, lies 16 meV per atom below the crystal."]}, "run_times": {"this_property": ["HSE06 single point with band energies, 2 runs (12 atoms, bands at 1 k-point): 14 s (25 k-points) and 45 s (162 k-points) on 16 vCPUs (AMD EPYC).", "HSE06 single point (12 atoms, 162 k-points): 58 s on 16 vCPUs (Intel Xeon).", "HSE06+SOC single point with band energies (12 atoms, 25 k-points, bands at 1 k-point): 1.7 min on 16 vCPUs (AMD EPYC).", "Together these used 59 vCPU-minutes."]}}